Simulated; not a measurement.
{"formula": "SrZnF4", "space_group": "I4_1/a", "property": "surface energy and band edges", "of": {"face": "(1 0 1)", "termination": "SrF, with F at 0.40 Å beneath it as cut"}, "method": {"name": "r²SCAN on a slab, with HSE06 for the band edges that are marked so", "program": "dft", "known_error": "In our tests on ten faces, ionisation energies were on average 0.4 eV off in HSE06 and 0.8 in r²SCAN, and up to 1.1 and 1.7 too low (MgO), and seven faces' affinities 0.3 and 0.4 eV off on average, and up to 0.9 and 1.2; the surface energy is untested."}, "notes": ["The band edges are the crystal's own, and leave out the face's states in the gap.", "The cut breaks 17.2 Sr–F (2.48 to 2.50 Å) bonds per nm², for the two new faces together.", "The slab is bare and stoichiometric. A learned potential (PET-OMat) chose its cut and starting positions, from which r²SCAN relaxed it, with its middle held. A reconstruction may have been missed.", "The remaining notes are on the crystal's structure and ground state.", "The gap of a halide in r²SCAN is typically 25 to 35% too narrow, by our tests."], "values": {"surface_energy_J_per_m2": 0.71, "ionisation_energy_eV": 7.12, "electron_affinity_eV": 1.21, "ionisation_energy_hse06_eV": 8.38, "electron_affinity_hse06_eV": 0.77, "gap_at_face_eV": 5.67, "filled_surface_states_above_valence_top_eV": 0.24, "tensile_surface_stress_averaged_over_directions_N_per_m": 0.5, "outer_atoms_move_out_from_slab_middle_A": {"F": 0.2, "Sr": -0.25}}, "structure": {"origin_choice": 2, "cell": {"a": 5.445, "c": 11.635}, "sites": [["Sr", "4a", 0, 0.25, 0.125], ["Zn", "4b", 0, 0.25, 0.625], ["F", "16f", 0.1638, -0.0036, 0.7103]], "relaxed_in": "r²SCAN", "starting_structure": "a measured one from the Crystallography Open Database", "slab": {"atoms": 60, "thickness_A": 24.7, "surface_cell": {"a": 5.45, "b": 6.98, "gamma": 113.0}}}, "ground_state": {"method": "r²SCAN", "program": "dft", "energy_above_hull_meV_per_atom": 17, "magnetic_order": "none"}, "notes_on_the_results": {"notes": ["Another cut of this face gives 0.61 J/m²."]}, "run_times": {"this_property": ["The learned potential PET-OMat, first guess at the structure, which DFT may not use (12 atoms): 11 s on 4 vCPUs (AMD EPYC).", "The learned potential PET-OMat, screening and relaxations of candidate slabs, 3 runs (at most 128 atoms): from 1.8 min (1 face) to 6.4 min (12 faces) on 16 vCPUs, summing to 10 min.", "r²SCAN relaxation in a fixed cell, 8 runs (9 k-points, cell with vacuum): from 9 s (24 atoms, 5 steps) to 43 s (60 atoms, 7 steps) on 16 vCPUs (AMD EPYC), summing to 3.4 min.", "r²SCAN single point, 7 runs: from 11 s (12 atoms, 72 k-points) to 28 s (24 atoms, 16 k-points, cell with vacuum) on 4 vCPUs (AMD EPYC), summing to 2.1 min.", "r²SCAN single point, 8 runs (cell with vacuum): from 12 s (48 atoms, 4 k-points) to 28 s (72 atoms, 9 k-points) on 16 vCPUs (AMD EPYC), summing to 2.5 min.", "r²SCAN single point with band energies, 4 runs (cell with vacuum): from 28 s (36 atoms, 16 k-points, bands at 38 k-points) to 68 s (60 atoms, 12 k-points, bands at 29 k-points) on 16 vCPUs (AMD EPYC), summing to 3.3 min.", "r²SCAN single point with band energies, 2 runs (12 atoms, bands at 1 k-point): 7 s (32 k-points) and 7 s (4×4×4 k-mesh) on 4 vCPUs (AMD EPYC).", "HSE06 single point with band energies (12 atoms, 32 k-points, bands at 1 k-point): 11 s on 16 vCPUs (AMD EPYC).", "HSE06 single point, 4 runs (cell with vacuum): from 26 s (24 atoms, 9 k-points) to 47 s (48 atoms, 4 k-points) on 16 vCPUs (AMD EPYC), summing to 2.5 min.", "Together these used 6.0 vCPU-hours.", "These runs were for 4 cuts of its faces together."]}}